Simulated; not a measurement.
{"formula": "Pd12AgBi3", "space_group": "P4/mmm", "property": "plasma frequency and Fermi velocity", "method": {"name": "r²SCAN", "program": "The DFT code and BoltzTraP2 26.3.1", "known_error": "In our tests on 28 metals, its plasma frequencies missed the measured ones by 13% in the median and were mostly too high, most of all in the magnets Fe and FeSn, at 1.7 and 2.6 times the measured."}, "notes": ["BoltzTraP2 interpolated the bands from 1309 irreducible k-points. The sums over the Fermi surface are at 300 K, without spin–orbit coupling. The plasma frequency is Drude's, unscreened. All electrons are taken to have one mean free path λ, which isn't calculated. Correlations that make electrons heavier are left out."], "structure": {"cell": {"a": 4.068, "c": 16.233}, "sites": [["Pd", "1a", 0, 0, 0], ["Pd", "1b", 0, 0, 0.5], ["Pd", "2g", 0, 0, 0.2524], ["Pd", "4i", 0, 0.5, 0.1196], ["Pd", "4i", 0, 0.5, 0.3741], ["Ag", "1c", 0.5, 0.5, 0], ["Bi", "1d", 0.5, 0.5, 0.5], ["Bi", "2h", 0.5, 0.5, 0.2367]], "relaxed_in": "r²SCAN", "starting_structure": "a calculated one from the Alexandria database"}, "values": {"plasma_frequency_eV": 2.23, "rms_fermi_velocity_1e5_m_per_s": 3.43, "resistivity_times_mean_free_path_1e-16_ohm_m2": 37.3, "lowest_plasma_frequency_eV": 1.96, "highest_plasma_frequency_eV": 2.35, "resistivity_times_mean_free_path_along_best_axis_1e-16_ohm_m2": 34.0, "resistivity_times_mean_free_path_along_worst_axis_1e-16_ohm_m2": 46.3}, "ground_state": {"method": "r²SCAN", "program": "dft", "energy_above_hull_meV_per_atom": 2, "magnetic_order": "none"}, "notes_on_the_results": {"notes": ["The plasma frequency is 2.35 eV in the ab plane and 1.96 along c, with a root mean square of 2.23. On their own k-mesh, these sums have 0.27 states per eV and atom at the Fermi level.", "The resistivity times λ is 34.0 × 10⁻¹⁶ Ω m² in the ab plane and 46.3 along c, with a harmonic mean of 37.3."]}, "run_times": {"this_property": ["r²SCAN single point with band energies, 11 runs (16 atoms, 196 k-points): from 10 s (bands at 40 k-points) to 68 s (bands at 436 k-points) on 16 vCPUs, summing to 7.2 min.", "BoltzTraP2, band interpolation and Boltzmann transport, 5 runs (16 atoms, 11 bands): from 4 s (40 irreducible k-points) to 18 s (1,309 irreducible k-points) on 4 vCPUs (AMD EPYC), summing to 38 s.", "Together these used 2.0 vCPU-hours."]}}